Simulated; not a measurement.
{"formula": "K3TcO2(CN)4", "space_group": "P-1", "property": "band gap under pressure", "method": {"name": "r²SCAN, from cells of slightly less and more volume with the shape and atoms relaxed, at 0 K", "program": "dft", "known_error": "In our tests of r²SCAN on nine mostly stiff crystals without moments, the gap's dE/d ln V was on average 1.0 eV from the measured one and its dE/dP 7 meV per GPa, though a soft crystal's error per GPa can be many times that."}, "notes": ["The remaining notes are on the crystal's structure and ground state.", "The gap in r²SCAN is typically 20 to 30% too narrow, by our tests."], "caution": "Some of these results are doubtful; see the notes after them.", "structure": {"cell": {"a": 6.285, "b": 6.979, "c": 7.447, "alpha": 108.07, "beta": 109.95, "gamma": 104.39}, "sites": [["K", "1a", 0, 0, 0], ["K", "2i", 0.457, 0.6652, 0.3016], ["Tc", "1g", 0, 0.5, 0.5], ["C", "2i", 0.1003, 0.4012, 0.7493], ["C", "2i", 0.3267, 0.7939, 0.672], ["O", "2i", 0.1612, 0.366, 0.391], ["N", "2i", 0.1537, 0.3405, 0.8808], ["N", "2i", 0.4912, 0.0527, 0.2542]], "relaxed_in": "r²SCAN", "starting_structure": "a measured one from the Crystallography Open Database"}, "values": {"gap_slope_with_pressure_meV_per_GPa": -17.1, "gap_slope_with_log_volume_eV": 0.33, "least_direct_gap_slope_with_log_volume_eV": 0.33, "hydrostatic_bulk_modulus_GPa": 19.3}, "ground_state": {"method": "r²SCAN", "program": "dft", "energy_above_hull_meV_per_atom": 194, "band_gap_eV": 2.59, "magnetic_order": "none"}, "notes_on_the_results": {"notes": ["With 2% less and more volume (steps of 0.02 in ln V), and the shape and atoms relaxed, the pressure changes by +0.41 and −0.36 GPa, which is a bulk modulus of 19.3 GPa. Each 1% of volume changes a by 0.40%, b by 0.30% and c by 0.27%, and the angles too.", "The r²SCAN gap changes by −7 meV when squeezed and by +7 meV when stretched, so dE/d ln V is 0.33 eV and dE/dP is −17.1 meV per GPa.", "The gap stays direct, so the least direct gap has nearly the same slope.", "A slope of under 1 eV in the volume is within the method's error, so even its sign is unsure."]}, "run_times": {"this_property": ["r²SCAN relaxation in a fixed cell, 9 runs (14 atoms, 150 k-points): from 17 s (3 steps) to 28 s (4 steps) on 16 vCPUs, summing to 3.3 min.", "r²SCAN single point with band energies, 3 runs (14 atoms, 36 k-points, bands at 69 k-points): 7 to 8 s each on 16 vCPUs (AMD EPYC), summing to 23 s.", "Together these used 59 vCPU-minutes."]}}